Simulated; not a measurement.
{"formula": "ScNb3Mn8", "space_group": "Cm", "property": "electric field gradients and quadrupole couplings", "method": {"name": "r²SCAN", "program": "dft", "known_error": "In our tests on 74 crystals, none a known magnet or with a U, 83 quadrupole couplings lay typically 10% from the measured ones, but small ones can be far off, and in four salts with nearly degenerate d orbitals Fe's Mössbauer splittings were mostly 1.6 to 3 times too large."}, "notes": ["The gradients are for atoms at rest. Vzz is the tensor's principal value of largest size. A coupling is the size of eQVzz/h, for the isotope's tabulated quadrupole moment Q (Stone, IAEA, INDC(NDS)-0833, 2021). A site's number counts its element's sites in the structure's order.", "The gradients are those of the magnetic state, whose order, uneven filling of the orbitals or slight distortion can give a site a gradient or an asymmetry that the structure's symmetry forbids. Where it makes a site's atoms differ, the largest is given. An NQR line leaves out the hyperfine field of that order, which would split it.", "The remaining notes are on the crystal's structure and ground state.", "A non-collinear magnetic order, of which none was calculated, may be lower.", "r²SCAN can give a metal moments that are too large, or that the real one lacks, and can choose the wrong order.", "r²SCAN's large moments on Mn made several metals' volumes over 5% too large in our tests."], "caution": "Some of these results are doubtful; see the notes after them.", "structure": {"cell": {"a": 8.691, "b": 5.146, "c": 8.105, "beta": 90.3}, "sites": [["Sc", "2a", 0, 0, 0], ["Nb", "2a", 0.0129, 0, 0.3701], ["Nb", "2a", 0.3193, 0, 0.8546], ["Nb", "2a", 0.3268, 0, 0.5047], ["Mn", "2a", 0.4895, 0, 0.1943], ["Mn", "2a", 0.6578, 0, 0.9335], ["Mn", "2a", 0.6698, 0, 0.4344], ["Mn", "2a", 0.8358, 0, 0.6851], ["Mn", "4b", 0.0756, 0.2474, 0.6797], ["Mn", "4b", 0.2523, 0.2467, 0.1826]], "relaxed_in": "r²SCAN", "starting_structure": "a calculated one from the Alexandria database"}, "values": {"sites": {"Sc": {"Vzz_1e21_V_per_m2": 0.77, "asymmetry": 0.91, "isotope": "45Sc", "quadrupole_coupling_size_MHz": 4.09, "highest_NQR_line_MHz": 0.798}, "Nb1": {"Vzz_1e21_V_per_m2": -2.14, "asymmetry": 0.31, "Vzz_axis": "at 39° to its shortest bond (to Mn)", "isotope": "93Nb", "quadrupole_coupling_size_MHz": 16.5, "highest_NQR_line_MHz": 2.74}, "Nb2": {"Vzz_1e21_V_per_m2": -4.39, "asymmetry": 0.25, "Vzz_axis": "along c (towards a neighbouring Nb)", "isotope": "93Nb", "quadrupole_coupling_size_MHz": 34.0, "highest_NQR_line_MHz": 5.64}, "Nb3": {"Vzz_1e21_V_per_m2": -3.83, "asymmetry": 0.51, "Vzz_axis": "towards a neighbouring Nb", "isotope": "93Nb", "quadrupole_coupling_size_MHz": 29.6, "highest_NQR_line_MHz": 4.84}, "Mn1": {"Vzz_1e21_V_per_m2": 1.08, "asymmetry": 0.29, "isotope": "55Mn", "quadrupole_coupling_size_MHz": 8.64, "highest_NQR_line_MHz": 2.55}, "Mn2": {"Vzz_1e21_V_per_m2": -2.73, "asymmetry": 0.2, "isotope": "55Mn", "quadrupole_coupling_size_MHz": 21.7, "highest_NQR_line_MHz": 6.47}, "Mn3": {"Vzz_1e21_V_per_m2": -2.7, "asymmetry": 0.46, "isotope": "55Mn", "quadrupole_coupling_size_MHz": 21.6, "highest_NQR_line_MHz": 6.22}, "Mn4": {"Vzz_1e21_V_per_m2": 0.87, "asymmetry": 0.59, "isotope": "55Mn", "quadrupole_coupling_size_MHz": 6.93, "highest_NQR_line_MHz": 1.96}, "Mn5": {"Vzz_1e21_V_per_m2": 0.82, "asymmetry": 0.11, "isotope": "55Mn", "quadrupole_coupling_size_MHz": 6.58, "highest_NQR_line_MHz": 1.97}, "Mn6": {"Vzz_1e21_V_per_m2": 0.95, "asymmetry": 0.74, "isotope": "55Mn", "quadrupole_coupling_size_MHz": 7.59, "highest_NQR_line_MHz": 2.09}}}, "ground_state": {"method": "r²SCAN", "program": "dft", "energy_above_hull_meV_per_atom": 7, "magnetic_order": "antiferromagnetic"}, "notes_on_the_results": {"notes": ["By Löwdin's projections, Nb1's d orbitals hold 4.50 electrons, and dxy + dx²−y² − (dxz + dyz)/2 − dz² is −0.05, with z along the axis of Vzz; Nb2's d orbitals hold 4.52 electrons, and dxy + dx²−y² − (dxz + dyz)/2 − dz² is −0.08, with z along the axis of Vzz; Nb3's d orbitals hold 4.49 electrons, and dxy + dx²−y² − (dxz + dyz)/2 − dz² is −0.14, with z along the axis of Vzz. These counts move charge from anions to cations, so they compare only between sites with like neighbours, and to about 0.03 electron. A positive imbalance makes Vzz more positive, but uneven p orbitals, which aren't counted, often outweigh it.", "At Sc, Mn1, Mn2, Mn3, Mn4, Mn5 and Mn6, a coarser mesh of k-points may change the gradient by up to a quarter, or by 0.04 × 10²¹ V/m² where it is small.", "Where the asymmetry is near 1, Vzz's sign and axis say little.", "The remaining notes are on the crystal's structure and ground state.", "The crystal's relaxation began in space group P3m1 with 12 atoms in the primitive cell, and didn't keep that symmetry.", "Against the structure on which the magnetic orders were first compared, the lowest one's relaxation strains the crystal by up to 2.3% and shifts atoms by up to 0.16 Å."]}, "run_times": {"this_property": ["r²SCAN single point with electric field gradients, 2 runs (24 atoms, spin-polarised): 2.0 min (240 k-points) and 6.0 min (512 k-points) on 16 vCPUs (AMD EPYC).", "r²SCAN single point (24 atoms, 240 k-points, spin-polarised): 1.7 min on 16 vCPUs (AMD EPYC).", "Together these used 2.6 vCPU-hours."]}}